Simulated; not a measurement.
{"formula": "ZrMoSi", "space_group": "I4/mmm", "property": "electric field gradients and quadrupole couplings", "method": {"name": "r²SCAN", "program": "dft", "known_error": "In our tests on 74 crystals, 83 quadrupole couplings of various elements lay typically 10% from the measured ones, and within 25% four times in five, though small ones can be far off."}, "notes": ["The gradients are for atoms at rest. Vzz is the tensor's principal value of largest size. A coupling is the size of eQVzz/h, for the isotope's tabulated quadrupole moment Q (Stone, IAEA, INDC(NDS)-0833, 2021)."], "caution": "Some of these results are doubtful; see the notes after them.", "structure": {"cell": {"a": 3.785, "c": 14.375}, "sites": [["Zr", "4e", 0, 0, 0.1741], ["Mo", "4c", 0, 0.5, 0], ["Si", "4e", 0, 0, 0.3692]], "relaxed_in": "r²SCAN", "starting_structure": "a calculated one from the Alexandria database"}, "values": {"sites": {"Zr": {"Vzz_1e21_V_per_m2": -3.89, "asymmetry": 0.01, "isotope": "91Zr", "quadrupole_coupling_size_MHz": 16.6, "highest_NQR_line_MHz": 4.97}, "Mo": {"Vzz_1e21_V_per_m2": -1.07, "asymmetry": 0.56, "Vzz_axis": "at right angles to c", "isotope": "95Mo", "quadrupole_coupling_size_MHz": 0.569, "highest_NQR_line_MHz": 0.162}, "Si": {"Vzz_1e21_V_per_m2": -0.21, "asymmetry": 0.01}}}, "ground_state": {"method": "r²SCAN", "program": "dft", "energy_above_hull_meV_per_atom": 86, "magnetic_order": "none"}, "notes_on_the_results": {"notes": ["By Löwdin's projections, Mo's d orbitals hold 5.32 electrons, and dxy + dx²−y² − (dxz + dyz)/2 − dz² is −0.11, with z along the axis of Vzz. These counts move charge from anions to cations, so they compare only between sites with like neighbours, and to about 0.03 electron. A positive imbalance makes Vzz more positive, but uneven p orbitals, which aren't counted, often outweigh it.", "At Zr and Si, a coarser mesh of k-points may change the gradient by up to a quarter, or by 0.04 × 10²¹ V/m² where it is small.", "The remaining notes are on the crystal's structure and ground state.", "The crystal's relaxation began in space group Immm with 6 atoms in the primitive cell, and ended within 0.03 Å of the higher symmetry of space group I4/mmm.", "The crystal lies 86 meV per atom above another structure of this formula, one from the Materials Project in space group Pnma."]}, "run_times": {"this_property": ["r²SCAN single point with electric field gradients (6 atoms, 3,888 k-points): 12 s on 16 vCPUs (Intel Xeon).", "r²SCAN single point with electric field gradients (6 atoms, 1,728 k-points): 17 s on 4 vCPUs (AMD EPYC).", "r²SCAN single point (6 atoms, 972 k-points): 22 s on 4 vCPUs (Intel Xeon).", "Together these used 5.8 vCPU-minutes."]}}